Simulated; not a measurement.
{"material": "amorphous La₇₂Sr₂₈ oxide", "nominal_atomic_percent": {"La": 30.51, "O": 57.63, "Sr": 11.86}, "how_its_cells_were_made": "The learned potential PET-MAD-S 1.6 cooled 6 melts of about 98 atoms (starting temperature 4000 to 4300 K) at 87 to 280 K/ps, with its pressure corrected to DFT's, to 45% of their starting temperature, and then to 300 K in a few ps. VASP, in r²SCAN+rVV10 without spin, then relaxed each glass's atoms and volume at 0 K. Springs kept the hot anions from pairing. So fast a quench leaves more disorder than a real glass has, and the composition may really crystallise or unmix.", "remarks": ["Some of these results are doubtful; see the notes after them."], "cell": "Number 3 of 5. One cell's values scatter about the glass's.", "atoms_in_the_cell": {"La": 30, "O": 56, "Sr": 11}, "structure": {"method": "A learned potential's quench, last relaxed in r²SCAN+rVV10 by our DFT code.", "cubic_cell_side_angstrom": 12.093, "positions_angstrom": {"La": [[7.32, 6.02, 11.43], [6.02, 7.11, 2.8], [2.93, 10.35, 6.85], [11.35, 2.16, 3.24], [8.08, 0.12, 10.7], [2.42, 5.07, 3.2], [11.25, 1.27, 8.11], [9.98, 3.36, 11.55], [8.09, 6.07, 5.7], [9.22, 9.66, 6.5], [9.25, 9.43, 2.94], [10.13, 6.7, 8.75], [6.71, 8.61, 8.72], [4.21, 6.32, 6.28], [11.27, 11.71, 0.61], [2.59, 11.04, 11.59], [5.45, 2.06, 11.71], [3.42, 7.9, 9.7], [5.78, 9.58, 0.29], [12.09, 11.38, 4.98], [1.26, 4.9, 9.22], [7.64, 0.5, 2.16], [10.91, 6.02, 2.52], [2.04, 2.2, 5.95], [9.36, 8.99, 11.56], [1.48, 2.55, 12.05], [6.03, 10.06, 4.85], [0.79, 7.91, 0.21], [7.46, 3.82, 2.27], [7.87, 3.49, 8.57]], "O": [[6.17, 1.35, 9.71], [8.39, 7.61, 10.08], [7.89, 2.11, 0.29], [0.06, 5.98, 7.53], [7.22, 2.11, 6.71], [8.99, 4.9, 10.13], [5.89, 2.06, 2.85], [5.89, 5.41, 1.22], [7.02, 10.39, 7.1], [2.96, 3.64, 1.5], [10.26, 6.26, 4.64], [7.57, 8.19, 4.37], [7.43, 8.11, 1.02], [3.0, 3.27, 10.35], [8.95, 2.32, 3.37], [3.38, 8.92, 12.08], [10.7, 9.45, 4.69], [8.34, 7.63, 7.37], [10.87, 11.91, 3.03], [11.45, 1.92, 0.9], [6.0, 4.23, 10.55], [4.44, 8.46, 7.37], [9.29, 4.72, 7.23], [9.42, 1.95, 9.49], [0.9, 2.85, 7.94], [2.55, 10.19, 9.32], [1.14, 6.89, 2.32], [10.6, 8.14, 1.42], [3.84, 6.95, 3.95], [3.29, 5.84, 8.34], [7.89, 11.2, 4.12], [1.24, 12.08, 7.17], [1.64, 9.53, 5.15], [11.4, 8.18, 10.54], [10.99, 8.7, 7.59], [9.27, 4.92, 1.17], [0.86, 0.41, 10.78], [5.48, 7.49, 10.56], [10.19, 11.07, 10.56], [6.16, 11.95, 0.38], [11.26, 1.91, 5.71], [10.37, 11.65, 6.88], [7.16, 10.12, 10.45], [0.23, 4.33, 3.65], [4.42, 11.49, 5.61], [3.36, 0.95, 0.31], [2.08, 6.47, 10.94], [3.91, 1.92, 7.27], [6.72, 5.14, 4.03], [0.96, 10.23, 0.88], [0.02, 4.05, 11.01], [3.29, 4.13, 5.19], [1.5, 1.11, 3.93], [5.13, 9.44, 2.68], [6.04, 5.08, 6.94], [8.93, 10.94, 1.0]], "Sr": [[3.97, 5.18, 11.83], [11.96, 10.15, 9.16], [12.09, 7.73, 5.72], [5.82, 0.41, 7.51], [11.29, 4.38, 6.01], [8.88, 1.03, 5.43], [3.6, 1.36, 2.64], [2.48, 1.15, 9.07], [4.64, 3.83, 8.62], [5.65, 3.2, 5.24], [2.7, 8.89, 2.96]]}}, "density": {"method": "The volume that VASP's r²SCAN+rVV10 gave after the learned potential's quench.", "known_error": "It was 4% from the measured density (root mean square) in 45 oxide glasses and dense films.", "g_per_cm3": 5.66}, "thermal_conductivity": {"method": "Calculated by the harmonic theory of Allen and Feldman, in r²SCAN+rVV10 without spin, by our plane-wave PAW DFT code. That relaxed the cell's atoms again at its volume, to 0.003 eV/Å, and found its force constants by perturbation theory, at 500 eV and Γ. They were interpolated to 4×4×4 wavevectors, with the long-ranged forces of the Born charges. A mode's diffusivity sums its couplings to the others by the heat flux, and we gave that sum's delta function a Gaussian's standard deviation of 0.77 meV, which is four spacings of the lower half of the modes. The modes have Bose–Einstein statistics, and the structure is frozen at every temperature. Anharmonicity, the long free paths of sound waves, any electrons' heat and a film's interfaces are left out.", "known_error": "It usually reads low, and it failed its check on films. For about 55 bulk oxide glasses at room temperature, it gave a median 0.8 of the measured value, and 0.65 to 1.1 for eight in ten. About a quarter of those were measured as diffusivities, which we multiplied by our own heat capacities. For 19 oxide and nitride films the median was 0.8 too, but that range was 0.5 to 1.6, and it predicted the changes between one laboratory's films no better than assuming none. In–Zn and In–Ga–Zn oxides read 0.45 to 0.75, and no oxide of Hf or Zr could be checked. Other temperatures are nearly unchecked, and the cold values can be much lower still, as Si₃N₄'s was at 100 K.", "at_300_k_w_per_m_k": 0.678, "along_x_y_and_z_at_300_k_w_per_m_k": [0.663, 0.681, 0.689], "by_temperature_w_per_m_k": {"100 K": 0.431, "150 K": 0.546, "200 K": 0.612, "250 K": 0.652, "300 K": 0.678, "400 K": 0.706, "500 K": 0.721, "600 K": 0.729}}, "dielectric_response": {"method": "Perturbation theory in r²SCAN+rVV10 by our DFT code, on a shifted 2×2×2 mesh, with the ions' part from the harmonic modes at Γ. One soft mode can dominate that part in a cell.", "known_error": "These weren't themselves checked against measurements. In 356 oxide cells both constants were a median 2% above those of a method in VASP, whose static constant erred by about 25% against measured oxides. That one was 1.6 to 1.8 times too high for five of nine films with much La or Zr, and only 0.4 to 0.6 of the four highest measured constants, those of Nb₂O₅, SrTa₂O₆, LaLuO₃ and a bismuth borate.", "electronic_dielectric_constant": 4.0, "static_dielectric_constant": 20.6, "mean_born_charges_e": {"La": 3.92, "O": -2.58, "Sr": 2.44}}, "notes_on_the_results": {"remarks": ["1 of the 6 melts showed Bragg peaks at first, and ended amorphous only when cooled again, faster.", "1 of the 6 melts ended with crystallites or stacked layers, and is left out."]}, "run_times": ["r²SCAN+rVV10 relaxation, perturbation theory with a field and Allen–Feldman sums in our DFT code (97 atoms): 724 s on 16 vCPUs (AMD EPYC)."]}